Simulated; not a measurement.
{"formula": "Li5OsO6", "space_group": "C2/m", "property": "Mössbauer parameters", "of": {"nucleus": "189Os"}, "method": {"name": "r²SCAN", "program": "dft", "known_error": "These runs use the DFT code's usual PAW data, as the ground state did."}, "notes": ["The parameters are for atoms at rest. Velocities are for the γ ray of 36.2 keV. The coupling is eQVzz, for the ground level's tabulated quadrupole moment Q of +860 mb (Stone, IAEA, INDC(NDS)-0833, 2021).", "The hyperfine field rests on the calculated magnetic order, leaves out its orbital and dipolar parts, which can be as large, and isn't given as a value. It has hardly been tested at this nucleus, and may be several times off.", "The isomer shift is against a source of ¹⁸⁹Ir, from the density at the nucleus by a straight line that is fitted to the measured shifts of 5 sites. So few sites, none of them in an alloy, make the known error itself unsure, and three of them are complex ions, which we calculated in salts of our own choice. We haven't compared this nucleus's calculated couplings with measured ones.", "Spin–orbit coupling is left out, which can move the gradients at and beside Os. In our tests it moved some heavy elements' by next to nothing, and Bi's in Bi₂Se₃ by over half.", "The gradients are those of the magnetic state, whose order, uneven filling of the orbitals or slight distortion can give a site a gradient or an asymmetry that the structure's symmetry forbids.", "The gradient at Os depends on how its open d shell is filled, which spin–orbit coupling, left out here, can change. In our tests on four salts of Fe with nearly degenerate d orbitals, the splittings were mostly 1.6 to 3 times too large.", "The remaining notes are on the crystal's structure and ground state.", "The magnetic orders were compared without spin–orbit coupling, which is strong on Os, and can change which is lowest.", "r²SCAN can choose the wrong magnetic order, or give one to a crystal that really has none."], "caution": "The crystal's structure or ground state is in some doubt; see the notes after the results.", "values": {"sites": {"Os": {"isomer_shift_mm_per_s": -1.91, "quadrupole_coupling_mm_per_s": 8.66, "Vzz_1e21_V_per_m2": 12.2, "asymmetry": 0.01, "Vzz_axis": "at 13° to its shortest bond (to O)", "contact_hyperfine_field_T": null}}}, "structure": {"cell": {"a": 5.012, "b": 8.714, "c": 4.972, "beta": 109.59}, "sites": [["Li", "2a", 0, 0, 0], ["Li", "4g", 0, 0.3164, 0], ["Li", "4h", 0, 0.1706, 0.5], ["Os", "2d", 0, 0.5, 0.5], ["O", "4i", 0.2734, 0, 0.7253], ["O", "8j", 0.2329, 0.3452, 0.7372]], "relaxed_in": "r²SCAN", "starting_structure": "a calculated one from the Materials Project"}, "ground_state": {"method": "r²SCAN", "program": "dft", "energy_above_hull_meV_per_atom": 0, "magnetic_order": "antiferromagnetic"}, "notes_on_the_results": {"notes": ["At Os the calculation gives a contact hyperfine field of size 37.3 T.", "By Löwdin's projections in the DFT code, Os's d orbitals hold 5.51 electrons, and dxy + dx²−y² − (dxz + dyz)/2 − dz² is +0.34, with z along the axis of Vzz. These counts move charge from anions to cations, so they compare only between sites with like neighbours, and to about 0.03 electron. A positive imbalance makes Vzz more positive, but uneven p orbitals, which aren't counted, often outweigh it.", "The remaining notes are on the crystal's structure and ground state.", "Without a U, the gap in r²SCAN of a compound with moments on an open d shell can be several times too narrow."]}, "run_times": {"this_property": ["r²SCAN single point with electric field gradients (24 atoms, 500 k-points, spin-polarised): 46 s on 16 vCPUs (Intel Xeon).", "r²SCAN single point (24 atoms, 500 k-points, spin-polarised): 47 s on 16 vCPUs (AMD EPYC).", "Together these used 25 vCPU-minutes."]}}